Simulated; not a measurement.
{"formula": "Ni2CoS6", "space_group": "C2/m", "property": "magnetic ground state among collinear orders", "method": {"name": "r²SCAN+rVV10", "program": "dft", "known_error": "On metals of V to Ni other than oxides and halides in our tests, it told rightly whether a magnet has a net moment or is an antiferromagnet in 82 of 96, made strong magnets' net moments 14% too large on average, and gave moments to 13 of 22 that have no magnetic order. Its competing phases and elements may have used any of our builds. Put on one zero, their energies agreed within 0.13 meV per atom in nine of ten, but about one magnetic run in fifty ended in another state."}, "values": {"magnetic_order": "none", "kind_of_order_is_decided_in_this_method": true, "net_moment_μB_per_formula_unit": 0.0}, "structure": {"cell": {"a": 10.24, "b": 3.364, "c": 10.238, "beta": 123.24}, "sites": [["Ni", "4i", 0.3329, 0, 0.667], ["Co", "2a", 0, 0, 0], ["S", "4i", 0.1048, 0, 0.4342], ["S", "4i", 0.2272, 0, 0.2288], ["S", "4i", 0.4394, 0, 0.102]], "relaxed_in": "r²SCAN+rVV10", "starting_structure": "a calculated one from the Alexandria database"}, "ground_state": {"method": "r²SCAN+rVV10", "program": "dft", "energy_above_hull_meV_per_atom": 127}, "notes_on_the_results": {"notes": ["No lower state came from starting with parallel or opposed spins."]}}